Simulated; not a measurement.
{"formula": "Zn2GaAl5", "space_group": "Cmcm", "property": "orbital make-up of the electronic states", "method": {"name": "r²SCAN, with Löwdin's projections of the states", "program": "our DFT code", "known_error": "In our tests on 61 crystals, our DFT code and VASP agreed within 0.05 eV on a centre and 1 point on a share nine times in ten, but another choice of orbitals often changes a share by 10 to 60% of itself, and typically moves a centre by 0.1 eV, or by 0.3 for an early metal's d and 0.7 for a metal's p."}, "notes": ["Our DFT code projects the states on free atoms' orbitals, made orthogonal by Löwdin's method, and our own script averages over energy, so counts and shares are approximate.", "A shell's centre is the mean energy of the middle 80% of its filled states, over all its element's atoms, and its marks are the means around their 10% and 90% points. Its count includes its share of the bonds, so a formally empty shell has one too.", "In our tests against measurement (in arXiv:1505.05245 and arXiv:2007.11150), r²SCAN put the d states of Zn and Cd 1.6 to 3.2 eV too high.", "Energies are from the Fermi level, and states are counted down to −17 eV. A shell may have gaps between its marks, so its centre is a mean and needn't be a level. Weight in a distant band can pull a mark far out, and the centre too.", "Densities of states are of both spins, and are converged to about 5%, except beside narrow peaks and in dips. Those at the Fermi level are averaged over about 0.1 eV, so beside a steep edge they take in its tail.", "The rest of the states lies in shells that aren't named, such as most elements' outer s, or in no orbital, as between the atoms. Most metals' empty p shells aren't projected on, so their neighbours' counts and shares take in part of that weight."], "values": {"filled_shells": {"Zn 3d": {"electrons_per_atom": 9.9, "centre_eV": -7.97, "lower_mark_eV": -8.3, "upper_mark_eV": -7.5}, "Ga 4s": {"electrons_per_atom": 1.2, "centre_eV": -6.33, "lower_mark_eV": -10.2, "upper_mark_eV": -1.5}, "Ga 4p": {"electrons_per_atom": 2.5, "centre_eV": -3.97, "lower_mark_eV": -8.4, "upper_mark_eV": -0.8}, "Al 3p": {"electrons_per_atom": 2.2, "centre_eV": -4.29, "lower_mark_eV": -8.9, "upper_mark_eV": -0.9}}, "states_at_the_fermi_level_per_eV_per_atom": 0.33, "mean_states_per_eV_per_atom_in_ranges_from_the_fermi_level": {"−1.5 to 0 eV": 0.32, "−0.3 to 0 eV": 0.31, "0 to 0.3 eV": 0.36, "0 to 1.5 eV": 0.36}, "shares_at_the_fermi_level_percent": {"Al 3p": 48, "Ga 4p": 12, "Ga 4s": 3, "Zn 3d": 1, "the rest": 36}, "states_at_the_fermi_level_per_eV_per_atom_of_its_element": {"Zn 3d": 0.012, "Ga 4s": 0.08, "Ga 4p": 0.3, "Al 3p": 0.25}}, "structure": {"cell": {"a": 3.909, "b": 11.796, "c": 11.801}, "sites": [["Zn", "8f", 0, 0.2452, 0.0822], ["Ga", "4c", 0, 0.7408, 0.25], ["Al", "4c", 0, 0.4069, 0.25], ["Al", "8f", 0, 0.0867, 0.5794], ["Al", "8f", 0, 0.4208, 0.5931]], "relaxed_in": "r²SCAN", "starting_structure": "a calculated one from the Alexandria database"}, "ground_state": {"method": "r²SCAN", "program": "our DFT code", "energy_above_hull_meV_per_atom": 87, "magnetic_order": "none"}, "notes_on_the_results": {"notes": ["Within 1.5 eV of the Fermi level the density of states, per eV and atom and averaged over about 0.1 eV, is highest (0.40) at +1.05 eV. Within 1.5 eV of the Fermi level it is lowest (0.31) at −0.20 eV.", "The remaining notes are on the crystal's structure and ground state.", "The crystal's relaxation began in space group P2_1/m with 16 atoms in the primitive cell, and ended within 0.03 Å of the higher symmetry of space group Cmcm."]}, "run_times": {"this_property": ["Our DFT code, r²SCAN single point with density of states (16 atoms, 180 k-points, 1,188-point k-mesh for the density of states): 36 s on 16 vCPUs (AMD EPYC)."]}}